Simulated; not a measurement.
{"step": "Al(N(CH3)2)3Br* → Al(N(CH3)2)2Br* + N(CH3)2*", "face": "Al₃Sc(111)", "about": "Part of a network of reactions for the thermal atomic layer deposition of Al3Sc on itself. The slab was cut from the crystal at rev-vdW-DF2's lattice (a = 4.094 Å), and is 7.3 Å thick, with its lowest 50% of atoms held and Al and Sc outermost. In rev-vdW-DF2 it had the lowest surface energy of 9 endings of 5 low-index faces that aren't polar, each in its smallest cell, at chemical potentials midway between those of the film's equilibria with its two neighbouring solids. In rev-vdW-DF2's tests of this slab with Cl, CO and an adatom, a finer k-mesh than the energies' moved an energy of adsorption by up to 0.03 eV (2.3%), a wider cell (where the site was the same) by 0.04 eV (2.8%), and more held layers by 0.11 eV (7.6%), where the percentages are of those energies' mean size.", "method": "Plane-wave PAW DFT in our DFT code. rev-vdW-DF2 made the structures and vibrations, from starts that learned potentials proposed, and r²SCAN+rVV10, optB88-vdW and RPBE are single points on those structures. optB88-vdW is close kin to rev-vdW-DF2, so their agreement shows little, and RPBE has no dispersion, so it binds large fragments too weakly. A star marks what is adsorbed. Each fragment is alone in its cell on a clean face, where a film that grows is crowded and rough. Energies are electronic, with no zero-point energy unless they say so. The slab is Al84Sc28, with its lowest 56 atoms held, in a cell of 2.03 nm² by 27.5 Å, with a dipole correction. Its k-mesh is 2×2 shifted for structures and 2×2 shifted for energies, which are extrapolated from a Gaussian smearing of 0.2 eV. Each energy had a search for lower electronic states. rev-vdW-DF2's also tested for a magnet, and the other methods have spin only where it found one. Wavenumbers are with the slab held still, so by the reduced mass the stretch of a bond to one of its atoms is too low, by up to about half where that atom is much the lighter. Reactants and products are each at their lowest found, and apart, from runs that aren't among those timed here. Atoms count as bonded within 1.22 times the sum of their covalent radii plus 0.1 Å, and hollows of different stacking aren't told apart.", "search": "The learned potential PET-MAD began 18 scans and 40 guesses with the bonds half made, and refined the lowest, which it also tried at 24 other places. Another learned potential climbed from 32 copies of the lowest tops. DFT tried 2 of the lowest paths, and a lower one may exist. Moves between sites and conformers are taken to be faster than the step. One calculator jumped between all these structures, which is the likely cause of any warning on its trajectory's energy.", "known_errors": ["Against 15 barriers of small molecules on Ru, Rh, Ir and NiAl, derived from measurements (three are those of functionals that match molecular beams, one of them RPBE), the mean absolute error was 0.41 eV (46% of the mean size) in rev-vdW-DF2, 0.50 (55%) in r²SCAN+rVV10, 0.35 (39%) in optB88-vdW and 0.16 (18%) in RPBE. On average rev-vdW-DF2 put the 7 from the gas 0.56 eV (77%) too low, the 5 splittings on the surface 0.29 eV (31%) too low and the 3 recombinations 0.28 eV (22%) too high. In rev-vdW-DF2, 29 differences between them of over 0.2 eV (0.87 on average) were 58% off, and 86% had the right sign. So rev-vdW-DF2 missed our pass mark (0.2 eV and 25%, with differences under 50% off and 85% right in sign). RPBE met it. Trends between faces are barely tested. No measured case had a halogen, a precursor or a large ligand, or was on Mo or a silicide.", "In all 26 whole reactions that were checked against tabulated enthalpies (of metal halides, carbonyls and RuO₄), all four methods put the way from the gaseous precursor to the film too far uphill, by a mean 1.6 to 1.9 eV a molecule (47% to 57% of the mean size). Their spread doesn't show this error, and how it's shared among the steps is unknown.", "A random 162 steps were searched again on PET-MAD alone, about three times as hard and from another seed. In rev-vdW-DF2 its top was over 0.1 eV lower (about 14% of a typical barrier) in 24, and that much higher in 11. Only 10 of the lower ones were converged saddles that lead to the products, and those were at most 0.5 eV lower.", "As a test of the program alone, VASP made r²SCAN+rVV10 single points on the same structures for 1099 steps of smaller fragments without spin. Its barriers differed from our DFT code's by a mean 0.004 eV (0.6% of their mean size), and by at most 0.03."], "outcome": "The top is a saddle that was converged on DFT's forces, with a negative curvature along its mode. DFT relaxations from its two sides gave the structures before and after it. Those could stop at 0.05 eV/Å, so either may be a shelf and no true minimum.", "top_above_the_reactants_eV": {"rev-vdW-DF2": 0.63, "r²SCAN+rVV10": 0.62, "optB88-vdW": 0.73, "RPBE": 0.68, "range": "0.11 eV, 17% of their mean size (0.11 eV without RPBE)"}, "reaction_energy_eV": {"rev-vdW-DF2": -0.06, "r²SCAN+rVV10": -0.07, "optB88-vdW": 0.01, "RPBE": -0.32, "range": "0.33 eV, 287% of their mean size (0.08 eV without RPBE)", "signs": "too near zero to tell"}, "rates": {"about": "By transition-state theory, at kT/h over the highest in free energy of the top and the two sides, with no tunnelling, diffusion or count of equivalent paths. Where two fragments meet, a constant is per site, and is to be multiplied by both coverages. The adsorbate's atoms vibrate harmonically on a rigid slab, with imaginary modes and those under 50 cm⁻¹ raised to that, which understates the entropy of what is loosely bound.", "°C": [200, 300, 400], "forward": {"rev-vdW-DF2_zero_point_change_to_the_top_eV": -0.09, "rev-vdW-DF2_prefactor_over_the_top_at_300_°C_per_s": "2.1e+13", "log10_rate_constant_per_s": {"rev-vdW-DF2": [7.5, 8.6, 9.3], "r²SCAN+rVV10": [7.6, 8.6, 9.4], "optB88-vdW": [6.4, 7.7, 8.6], "RPBE": [6.9, 8.1, 8.9], "range": [1.2, 0.9, 0.8], "range_without_RPBE": [1.2, 0.9, 0.8]}}, "backward": {"rev-vdW-DF2_zero_point_change_to_the_top_eV": -0.01, "rev-vdW-DF2_prefactor_over_the_top_at_300_°C_per_s": "1.0e+12", "log10_rate_constant_per_s": {"rev-vdW-DF2": [4.7, 6.0, 6.9], "r²SCAN+rVV10": [4.8, 6.0, 6.9], "optB88-vdW": [4.4, 5.7, 6.7], "RPBE": [1.5, 3.3, 4.6], "range": [3.3, 2.7, 2.3], "range_without_RPBE": [0.4, 0.3, 0.2]}}}, "in_rev-vdW-DF2": {"apart": {"Al(N(CH3)2)3Br*": "N to 1 Al (×3)", "Al(N(CH3)2)2Br*": "Al to 2 Al and 1 Sc; N to 1 Sc; N to 1 Al", "N(CH3)2*": "N to 1 Al and 1 Sc"}, "along_the_path": {"before": {"eV_against_the_top_on_the_structures_mesh": -0.6, "parting_Al1–N25_Å": 1.96, "bonded": "Al to 2 Al and 1 Sc; N to 1 Sc; N to 1 Al (×2)"}, "top": {"eV_against_the_top_on_the_structures_mesh": 0.0, "parting_Al1–N25_Å": 2.59, "bonded": "Al to 2 Al and 1 Sc; N to 1 Sc; N to 1 Al; N to 1 Al and 1 Sc; C to 1 Sc"}, "after": {"eV_against_the_top_on_the_structures_mesh": -0.29, "parting_Al1–N25_Å": 3.52, "bonded": "Al to 2 Al and 1 Sc; N to 1 Sc; N to 1 Al; N to 1 Al and 1 Sc; C to 1 Sc; H to 1 Sc"}}, "at_the_top": {"bonds_to_the_slab_Å": {"Al1–Al(s)": [2.77, 2.85], "Al1–Sc(s)": [3.09], "N7–Sc(s)": [2.37], "N16–Al(s)": [2.07], "N25–Al(s)": [2.06], "N25–Sc(s)": [2.62], "C26–Sc(s)": [2.69]}, "own_bonds_Å": {"Al1–Br2": 2.36, "Al1–N7": 1.92, "C3–N7": 1.48, "N7–C8": 1.48, "Al1–N16": 1.96, "C12–N16": 1.48, "N16–C17": 1.48, "C21–N25": 1.48, "N25–C26": 1.46}, "bader_charge_e": -1.28, "bader_charges_e": {"Al1": 2.08, "Br2": -0.76, "C3": 0.3, "N7": -1.39, "C8": 0.29, "C12": 0.28, "N16": -1.5, "C17": 0.28, "C21": 0.26, "N25": -1.39, "C26": 0.26}, "work_function_eV": {"clean": 4.43, "with_it": 4.15}, "d_band_centre_of_the_bonded_atoms_when_clean_eV": 1.96, "largest_move_of_a_slab_atom_Å": 0.3, "wavenumbers_cm-1": "130i 43 56 63 101 107 117 136 154 164 176 191 195 199 207 220 236 244 246 266 270 288 297 306 331 339 371 385 432 455 474 521 558 870 882 885 1003 1005 1008 1062 1063 1070 1074 1079 1086 1104 1122 1125 1181 1191 1193 1368 1373 1375 1378 1393 1399 1405 1406 1411 1419 1425 1429 1433 1439 1443 1448 1452 1474 2611 2832 2876 2880 2884 2896 2926 2928 2936 2944 2952 2954 2973 2985 2997 3012 3021 3036", "structure_Å": "Al1 0.00 0.00 2.52; Br2 0.39 -0.52 4.79; C3 -2.45 1.49 3.10; H4 -3.55 1.48 2.99; H5 -2.09 2.42 2.65; H6 -2.22 1.49 4.18; N7 -1.89 0.30 2.42; C8 -2.61 -0.86 3.01; H9 -2.25 -1.81 2.60; H10 -3.69 -0.80 2.76; H11 -2.50 -0.89 4.10; C12 0.64 2.80 2.99; H13 -0.31 3.13 2.54; H14 1.36 3.62 2.84; H15 0.51 2.64 4.07; N16 1.15 1.57 2.33; C17 2.53 1.39 2.83; H18 3.16 2.25 2.51; H19 2.98 0.47 2.44; H20 2.55 1.36 3.93; C21 0.17 -3.27 2.60; H22 -0.82 -3.30 2.13; H23 0.60 -4.29 2.55; H24 0.06 -2.99 3.66; N25 1.04 -2.29 1.91; C26 2.36 -2.40 2.52; H27 2.30 -2.38 3.62; H28 2.87 -3.39 2.28; H29 3.04 -1.59 2.19; Sc(s) -1.82 0.40 0.05; Al(s) 0.43 -1.39 0.16; Al(s) 0.97 1.46 0.27; Sc(s) 2.51 -3.32 -0.01"}}, "notes": ["Whatever has over nine atoms other than H is in a wider cell than the rest. Each energy is taken against its own cell's clean slab."], "run_times": ["a search for a fragment's poses with the learned potential PET-MAD (141 atoms): 1,660 s on 16 vCPUs (AMD EPYC).", "a search for a step's saddles with the learned potential PET-MAD (141 atoms): 1,079 s on 16 vCPUs (Intel Xeon).", "rev-vdW-DF2 search for a saddle and its ends in our DFT code, with the learned potential PET-MAD choosing the steps (141 atoms): 2,245 s on 16 vCPUs (Intel Xeon).", "rev-vdW-DF2 relaxation of a slab in our DFT code (112 atoms): 53 s on 16 vCPUs (AMD EPYC).", "rev-vdW-DF2 single point on a slab in our DFT code, with a search for lower electronic states, 3 runs (112 to 141 atoms): 47 to 405 s each on 16 vCPUs (AMD EPYC).", "r²SCAN+rVV10 single point on a slab in our DFT code, with a search for lower electronic states, 2 runs (112 to 141 atoms): 153 to 262 s each on 16 vCPUs (AMD EPYC, Intel Xeon).", "optB88-vdW single point on a slab in our DFT code, with a search for lower electronic states, 2 runs (112 to 141 atoms): 37 to 48 s each on 16 vCPUs (AMD EPYC).", "RPBE single point on a slab in our DFT code, with a search for lower electronic states, 2 runs (112 to 141 atoms): 37 to 50 s each on 16 vCPUs (AMD EPYC).", "searches for saddles and their ends with a learned potential, and not DFT (141 atoms): 22 s on one shared H100.", "rev-vdW-DF2 force constants of an adsorbate by finite differences in our DFT code, 5 runs (141 atoms): 1,011 to 2,657 s each on 16 vCPUs (AMD EPYC, Intel Xeon)."]}